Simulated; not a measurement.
{"formula": "NaAg2PO4", "space_group": "I-42m", "property": "electric field gradients and quadrupole couplings", "method": {"name": "r²SCAN", "program": "dft", "known_error": "In our tests on 74 crystals, 83 quadrupole couplings of various elements lay typically 10% from the measured ones, and within 25% four times in five, though small ones can be far off."}, "notes": ["The gradients are for atoms at rest. Vzz is the tensor's principal value of largest size. A coupling is the size of eQVzz/h, for the isotope's tabulated quadrupole moment Q (Stone, IAEA, INDC(NDS)-0833, 2021).", "The remaining notes are on the crystal's structure and ground state.", "r²SCAN puts Cu's and Ag's filled d levels too high, so such a compound's gap is typically 0.8 to 1.5 eV too narrow, and can close."], "values": {"sites": {"Na": {"Vzz_1e21_V_per_m2": -1.71, "asymmetry": 0.0, "Vzz_axis": "along c", "isotope": "23Na", "quadrupole_coupling_size_MHz": 4.31, "highest_NQR_line_MHz": 2.15}, "Ag": {"Vzz_1e21_V_per_m2": 15.4, "asymmetry": 0.0}, "P": {"Vzz_1e21_V_per_m2": -0.24, "asymmetry": 0.0}, "O": {"Vzz_1e21_V_per_m2": 8.04, "asymmetry": 0.65, "isotope": "17O", "quadrupole_coupling_size_MHz": 4.98, "highest_NQR_line_MHz": 1.4}}}, "structure": {"cell": {"a": 5.986, "c": 5.937}, "sites": [["Na", "2a", 0, 0, 0], ["Ag", "4d", 0, 0.5, 0.25], ["P", "2b", 0, 0, 0.5], ["O", "8i", 0.1489, 0.1489, 0.3475]], "relaxed_in": "r²SCAN", "starting_structure": "a calculated one from the Open Quantum Materials Database"}, "ground_state": {"method": "r²SCAN", "program": "dft", "energy_above_hull_meV_per_atom": 32, "magnetic_order": "none"}, "run_times": {"this_property": ["r²SCAN single point with electric field gradients (8 atoms, 7×7×7 k-mesh): 13 s on 4 vCPUs (Intel Xeon)."]}}